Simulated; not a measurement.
{"formula": "C12H19N3O5", "space_group": "C2", "property": "refractive index and optical absorption", "method": {"name": "r²SCAN+rVV10 by independent particles, moved to HSE06's gap, without excitons, local fields, phonons or spin–orbit coupling", "program": "dft", "known_error": "In our tests on three crystals of molecules or rare-gas atoms the refractive index was 6 to 9% too high, partly because their relaxed cells are denser than the measured ones."}, "notes": ["Local fields, which are strong in a molecule or a molecular ion, would lower the index most along its bonds, and can halve the birefringence, though they hardly changed a carbonate's.", "The onsets rest on HSE06's gap, which is too narrow in such crystals, and leave out excitons, which lower a real edge and so take back much of that error, or reverse it. In our two tests, that gap lay 0.3 and 0.4 eV above the measured edge of absorption.", "The remaining notes are on the crystal's structure and ground state.", "In a crystal of molecules, the gap in r²SCAN+rVV10 was typically 35 to 45% narrower than by G₀W₀ in our tests."], "values": {"refractive_index_at_long_wavelengths": 1.65, "electronic_permittivity": 2.72, "refractive_index_at_589_nm": 1.67, "refractive_index_at_589_nm_by_polarisation": {"along b": 1.54, "nearly perpendicular to the bc plane": 1.68, "at 10° from c": 1.79}, "birefringence_at_long_wavelengths": 0.223, "birefringence_at_589_nm": 0.255, "abbe_number": 34, "onset_of_direct_absorption_at_1_per_μm_eV": 4.86, "onset_above_band_gap_eV": 0.03, "onset_of_direct_absorption_at_10_per_μm_eV": 4.86, "direct_absorption_at_589_nm_per_μm": 0, "efficiency_of_an_ideal_solar_cell_0.5_μm_thick_by_direct_absorption_percent": 0.0}, "structure": {"cell": {"a": 16.504, "b": 7.653, "c": 11.967, "beta": 120.1}, "sites": [["C", "4c", 0.0407, 0.0104, 0.2097], ["C", "4c", 0.0587, 1, 0.8137], ["C", "4c", 0.1054, 0.4764, 0.8415], ["C", "4c", 0.1306, 0.467, 0.547], ["C", "4c", 0.1292, 0.982, 0.9574], ["C", "4c", 0.1465, 0.4647, 0.0575], ["C", "4c", 0.1481, 0.7926, 0.5192], ["C", "4c", 0.1784, 0.3474, 0.6656], ["C", "4c", 0.1922, 0.6297, 0.5953], ["C", "4c", 0.2263, 0.4785, 0.7783], ["C", "4c", 0.2302, 0.9768, 0.9927], ["C", "4c", 0.2433, 0.4738, 0.0979], ["H", "4c", 0.0475, 0.1178, 0.1545], ["H", "4c", 0.0606, 0.8887, 0.1818], ["H", "4c", 0.05, 0.4564, 0.1188], ["H", "4c", 0.0608, 0.501, 0.528], ["H", "4c", 0.0638, 0.4198, 0.3625], ["H", "4c", 0.065, 0.8889, 0.7608], ["H", "4c", 0.0908, 0.0338, 0.3115], ["H", "4c", 0.0741, 0.1182, 0.7763], ["H", "4c", 0.0894, 0.8321, 0.5317], ["H", "4c", 0.1129, 0.8628, 0.9934], ["H", "4c", 0.1191, 0.0907, 0.009], ["H", "4c", 0.1218, 0.7654, 0.4167], ["H", "4c", 0.1288, 0.2614, 0.6736], ["H", "4c", 0.1696, 0.4523, 0.2391], ["H", "4c", 0.1994, 0.9486, 0.176], ["H", "4c", 0.2056, 0.9714, 0.8005], ["H", "4c", 0.2244, 0.1483, 0.6115], ["H", "4c", 0.2327, 0.4022, 0.447], ["H", "4c", 0.2583, 0.6046, 0.5964], ["O", "4c", 0.0472, 0.4838, 0.7241], ["O", "4c", 0.126, 0.3898, 0.4368], ["O", "4c", 0.2098, 0.6495, 0.7243], ["O", "4c", 0.2129, 0.9336, 0.5622], ["O", "4c", 0.2516, 0.2519, 0.6655], ["N", "4c", 0.0804, 0.4684, 0.9322], ["N", "4c", 0.1195, 0.451, 0.1448], ["N", "4c", 0.2012, 0.4736, 0.8783]], "relaxed_in": "r²SCAN+rVV10", "starting_structure": "a measured one from the Crystallography Open Database"}, "ground_state": {"method": "r²SCAN+rVV10", "program": "dft", "energy_above_hull_meV_per_atom": 173, "magnetic_order": "none"}, "notes_on_the_results": {"notes": ["Every transition is moved up by 0.91 eV, which makes the least direct gap 4.86 eV, as in HSE06. The band gap in HSE06 is 4.83 eV, and without phonons nothing is absorbed between the two.", "The transition across r²SCAN+rVV10's least direct gap, at Γ, is allowed: its Kane energy 2|p|²/m is 1.03 eV, as a mean over polarisations.", "Some polarisation reaches 1 per μm at 4.86 eV, and at 5.85 eV all of them do, a spread of 0.99 eV. The first polarisation lies at 24° from c and the last along b, 90° apart.", "Up to 12 eV, the mean ε₂, smoothed by 0.1 eV, has peaks of 2.5 at 5.1 eV and 2.0 at 6.5 eV.", "The remaining notes are on the crystal's structure and ground state.", "Its volume ends 5% smaller than in the measured structure from which it began. The calculation leaves out thermal and zero-point expansion."]}, "run_times": {"this_property": ["HSE06 single point with band energies (78 atoms, 12 k-points, bands at 6 k-points): 52 s on 32 vCPUs (Intel Xeon).", "r²SCAN+rVV10 single point with independent-particle optics (78 atoms, 30 k-points, 283 bands, k·p interpolation between the k-points): 56 s on 16 vCPUs (AMD EPYC).", "r²SCAN+rVV10 single point with independent-particle optics (78 atoms, 30 k-points, 1 k-point for the optics, 112 empty bands): 49 s on 16 vCPUs (AMD EPYC).", "Together these used 56 vCPU-minutes."]}}